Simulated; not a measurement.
{"fragment": "SiH2I", "formula": "SiH2I", "face": "Cu(111)", "about": "Part of a network of reactions for the thermal atomic layer deposition of Cu on itself. The slab was cut from the crystal at rev-vdW-DF2's lattice (a = 3.608 Å), and is 6.2 Å thick, with its lowest 50% of atoms held. In rev-vdW-DF2's tests of this slab with Cl, CO and an adatom, a finer k-mesh than the energies' moved an energy of adsorption by up to 0.02 eV (1.4%), a wider cell (where the site was the same) by 0.03 eV (2.2%), and more held layers by 0.04 eV (3.0%), where the percentages are of those energies' mean size.", "method": "Plane-wave PAW DFT. rev-vdW-DF2 made the structures and vibrations, from starts that learned potentials proposed, and r²SCAN+rVV10, optB88-vdW and RPBE are single points on those structures. optB88-vdW is close kin to rev-vdW-DF2, so their agreement shows little, and RPBE has no dispersion, so it binds large fragments too weakly. A star marks what is adsorbed. Each fragment is alone in its cell on a clean face, where a film that grows is crowded and rough. Energies are electronic, with no zero-point energy unless they say so. The slab is Cu64, with its lowest 32 atoms held, in a cell of 0.90 nm² by 22.5 Å, with a dipole correction. Its k-mesh is 2×2 shifted for structures and 4×4 shifted for energies, which are extrapolated from a Gaussian smearing of 0.2 eV. Each energy had a search for lower electronic states. rev-vdW-DF2's also tested for a magnet, and the other methods have spin only where it found one. Free molecules and solids were relaxed in rev-vdW-DF2 too, in cells and meshes of their own, and each method has one cutoff for them and the slab. Atoms count as bonded within 1.22 times the sum of their covalent radii plus 0.1 Å, and hollows of different stacking aren't told apart. Wavenumbers are with the slab held still, so by the reduced mass the stretch of a bond to one of its atoms is too low, by up to about half where that atom is much the lighter.", "search": "The learned potential PET-MAD relaxed 40 starts, which were made by docking it at random sites. It then tried 16 changes to the lowest. Another learned potential relaxed 96 more starts. DFT relaxed 3 of the proposed structures.", "known_errors": ["Against 9 binding energies of H, O and small molecules on Ru, Rh and Ir, derived from measurements, the mean absolute error was 0.33 eV (29% of the mean size) in rev-vdW-DF2, 0.49 (43%) in r²SCAN+rVV10, 0.33 (29%) in optB88-vdW and 0.29 (25%) in RPBE. In rev-vdW-DF2, all of them were too strong. RPBE's error is mostly that of NH₃ and two alkanes, which it binds too weakly or not at all. In rev-vdW-DF2, 7 differences between them of over 0.2 eV (0.61 on average) were 25% off, and 100% had the right sign. So rev-vdW-DF2 missed our pass mark (0.2 eV and 25%, with differences under 50% off and 85% right in sign). Trends between faces are barely tested. No measured case had a halogen, a precursor or a large ligand, or was on Mo or a compound.", "A random 75 early fragments were searched again, about three times as hard and from another seed. In rev-vdW-DF2 that found a state over 0.1 eV lower (3% of a mean formation energy) in 6 of them, by at most 0.8 eV. The larger ones among them had had about 50 to 65 starts on PET-MAD, where later ones have 112."], "first_starts_that_became_something_else_on_PET-MAD": {"SiH2* + I*": 31, "SiH* + H* + I*": 1}, "formation_energy_eV": {"reaction": "SiH4(g) + HI(g) → SiH2I* + 1.5 H2(g)", "rev-vdW-DF2": -1.78, "r²SCAN+rVV10": -2.15, "optB88-vdW": -1.72, "RPBE": -0.84, "range": "1.31 eV, 81% of their mean size (0.43 eV without RPBE)", "signs": "agree"}, "in_rev-vdW-DF2": {"bonded": "Si to 3 Cu; I to 3 Cu", "bonds_to_the_slab_Å": {"Si1–Cu(s)": [2.39, 2.43, 2.44], "I4–Cu(s)": [2.79, 2.8, 2.8]}, "own_bonds_Å": {"Si1–H2": 1.5, "Si1–H3": 1.5, "Si1–I4": 2.92}, "bader_charge_e": -0.03, "bader_charges_e": {"Si1": 1.46, "H2": -0.62, "H3": -0.62, "I4": -0.25}, "work_function_eV": {"clean": 5.02, "with_it": 4.72}, "d_band_centre_of_the_bonded_atoms_when_clean_eV": -2.44, "largest_move_of_a_slab_atom_Å": 0.05, "wavenumbers_cm-1": "32 39 64 78 138 255 314 431 552 901 2087 2093", "poses_and_their_eV_above_it_on_the_structures_mesh": [["Si to 3 Cu; I to 3 Cu", 0.0], ["Si to 3 Cu; I to 3 Cu", 0.03], ["Si to 3 Cu; H to 1 Cu (×2)", 0.44]], "structure_Å": "Si1 0.00 0.00 1.96; H2 1.18 0.17 2.87; H3 -1.18 0.15 2.87; I4 -0.01 -2.89 2.39; Cu(s) 1.25 0.80 0.03; Cu(s) -0.01 -1.41 0.03; Cu(s) -1.28 0.80 0.04; Cu(s) -1.31 -3.66 0.04; Cu(s) 1.29 -3.66 0.03"}, "run_times": ["a search for a fragment's poses with the learned potential PET-MAD (68 atoms): 163 s on 16 vCPUs (Intel Xeon).", "relaxations with a learned potential, and not DFT (68 atoms): 5 s on one shared H100.", "rev-vdW-DF2 relaxation of a slab, 4 runs (64 to 68 atoms): 33 to 185 s each on 16 vCPUs (AMD EPYC, Intel Xeon).", "rev-vdW-DF2 single point on a slab, with a search for lower electronic states, 3 runs (64 to 68 atoms): 61 to 339 s each on 16 vCPUs (AMD EPYC, Intel Xeon).", "r²SCAN+rVV10 single point on a slab, with a search for lower electronic states, 2 runs (64 to 68 atoms): 156 to 384 s each on 16 vCPUs (AMD EPYC).", "optB88-vdW single point on a slab, with a search for lower electronic states, 2 runs (64 to 68 atoms): 51 to 94 s each on 16 vCPUs (AMD EPYC).", "RPBE single point on a slab, with a search for lower electronic states, 2 runs (64 to 68 atoms): 42 to 70 s each on 16 vCPUs (AMD EPYC).", "rev-vdW-DF2 force constants of an adsorbate by finite differences in the DFT code (68 atoms): 413 s on 16 vCPUs (AMD EPYC)."]}